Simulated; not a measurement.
{"film": "amorphous In–Sb oxide (In:Sb = 5:1)", "defect": "one added H", "series": "Added H atoms in amorphous In–Sb oxide (In:Sb = 5:1), from site to site", "method": "Plane-wave PAW DFT in our DFT code, at the one k-point (¼, ¼, ¼) and at the film's own fixed lattice. r²SCAN found the structures, with the middle of a smooth cutoff at 330 eV in the searches and then at 540 eV. HSE06, DD-PBE0 and HISS are single points at those structures, at 510 eV. DD-PBE0 has 1/ε∞ = 0.25 of exact exchange, by the film's calculated ε∞, and HISS is a double range-separated hybrid. An even number of electrons was relaxed without spin, and then tested for a lower magnetic state in r²SCAN, but in the hybrids only at saddles with a narrow gap. \"HSE06, relaxed\" is no single point, but has each structure converged again in HSE06. At each charge DFT relaxed starting structures about the site, and for a full shell that stayed there a learned potential proposed more. The lowest form at the site was taken, which needn't be the lowest in the cell. Where hops were searched, it then settled, step by step, into any lower minimum that it reaches with its electrons kept, either over less than 0.2 eV or, if that minimum is no hop away, by a way no higher than its lowest hop. Values are for the settled form unless they say otherwise. H was searched throughout one sphere, of radius 3.5 Å about an O, so its forms lie at different places. At +1 it's a hydroxyl. At −1 it was searched as H⁻ on metal, and separately as a hydroxyl beside two electrons that metals trap within 4.2 Å of the H, and a level takes the lower of those in each method unless it says otherwise. That second search mostly began by drawing two metals together as the O between them made way, or by making room for a lone pair on any Sn, Sb or Ge. It had no learned potential, hops or settling, so how fast its form arises is unknown, and charge 0 wasn't started from it. A hop moves an O or H by over 1.5 Å to another site, or changes what an H is bonded to. It keeps any trapped electrons at every minimum and saddle on its way, and in r²SCAN has a barrier back of at least 0.15 eV. Its barrier is r²SCAN's highest saddle over the start, with no zero-point energy or correction for images. Where it has several, those within 0.1 eV of that one were tested too, and some lower ones, as where its prefactor is large. Its rate adds the waiting time over any of them that lengthens the wait by a quarter or more in some method. An untested one may still be the slowest. A rate is along that one way, and counts no time in any minimum but the start. A hop's end may fall further. A single hop may be undone, so these aren't the activation energies of diffusion. Climbing-image nudged elastic bands (NEBs) ran towards the likeliest neighbouring minima. A saddle was sought at each hump, and any that converged was relaxed down both sides, until saddles, or NEBs with no hump, joined the two ends, or a few rounds had run. The lowest hops found are given, with each sort of end in turn. Rates are from harmonic transition-state theory with quantum modes and no thermal expansion, times Skodje and Truhlar's tunnelling factor for a parabolic barrier. A prefactor is one saddle's rate divided by exp(−barrier/kT), so it includes the zero-point energy, which the barrier leaves out. Every method's rate has r²SCAN's prefactor, in which any other mode within 15 cm⁻¹ of zero counts as 15. The modes are the whole cell's, at the lower cutoff. Structures and charges are r²SCAN's. A metal counts as bonded to O and to H within 2.65 and 2.45 Å for In and 2.55 and 2.25 Å for Sb. A bond to O is broken or made if it passes that by 0.15 Å on both sides. Coordinates are in Å from the O, the vacant site, the H or the middle of two H.", "film's_making": "The film is modelled by 6 cubic and periodic cells of 160 atoms, with no surface and no hydrogen of their own. They're fully oxidised (In at +3, Sb at +5), so no cation dopes them, and they have no carriers. A learned potential cooled each from a melt, at 30 K/ps from 1,900 to 700 K, at no pressure. Its cations began mixed at random, and cells so small can't show whether they would separate. 4 more of this film's cells were dropped for an O–O bond. r²SCAN relaxed the cells to zero pressure, though a cube keeps a shear stress, mostly of 1 to 2 GPa, and aged them: it put a vacancy (neutral, and +2) or a proton at each O, or a hydride beside each metal atom, relaxed, undid that and relaxed again, and kept forms that were over 0.04 eV lower with no O–O or metal–metal bond. A wider search can still find lower ones. A sputtered or ALD film isn't made so, and its structure may differ.", "known_errors": "A random sample of defects was repeated, across some tens of amorphous oxides of In or Sn with various other cations. At the same structures, 55 r²SCAN barriers differed in VASP by 0.04 eV (root mean square; 5% of their mean). Against the RPA at the same structures, 227 barriers differed by 14% of their mean in r²SCAN, 8% in HSE06, 7% in DD-PBE0 and 18% in HISS (root mean squares). On average r²SCAN's were 7% lower, and HISS's 7% higher. The following tests are of the same methods in amorphous In–Ga–Zn oxides, and not in this film. At 34 sites r²SCAN's search was repeated with twice the effort and another seed. Of their 50 lowest barriers, 37 stayed within 0.05 eV. The rest moved by a median of 24%, and three several-fold, mostly as the defect began in another form. At the full cutoff and with opposite finite differences, 12 hops' r²SCAN prefactors moved by 0.08 of a decade (root mean square; 20%), but the harmonic approximation itself wasn't tested. Converged again in cells eight times as large, in r²SCAN at the lower cutoff, 61 barriers moved by 0.10 eV (root mean square; 12% of their mean), and most where the defect rearranges the film widely. Nine more had saddles whose filled level lay over r²SCAN's conduction edge or within 0.3 eV of it, and at least four of those ionised. Even with their electrons kept at the defect, the nine fell by 25% on average (17% in HSE06 at those structures), and two by over 75%. ", "lab_check": "Nothing that this method gives for defects in this film has been checked against measurements. Against six measured amorphous oxides with Sn or Mg, HSE06's gaps were on average 31% too narrow, and HISS's and DD-PBE0's 12 and 15% off (root mean squares). What follows is of the same method in oxides of In, Ga and Zn alone. We found no measurement of single hops in a film, or of H⁻'s, so only H⁺'s long-range diffusion was tested. For H⁺ in crystalline In₂O₃, HSE06's diffusivity at 450 °C was 6 times the measured one, within our bar of 30 times, but its activation energy was 44% (0.21 eV) too high, which misses our bar of 25%. In amorphous InGaZnO₄, HSE06's diffusivity (a geometric mean of eight cells) was off from four measured ones by a factor of 12 (from the logarithms' root mean square), within the bar of 30, being about 12 times too low at 100 °C and 19 times too high at 400. Its activation energy was 54% (0.44 eV) over the slope through those four, which misses the bar of 25%, and the other methods' were 46 to 68% over. The search was widened after the first comparison, in which HSE06 had a factor of 14 and 61%. The four are from one study, by way of a later paper's figure, of films rich in H whose ratio we took to be 1:1:1, and don't lie on one line: deuterium's slope up to 200 °C is 0.89 eV, and H's from 300 °C is 1.29. In crystalline ZnO, where we set no bar as measured slopes disagree, HSE06's diffusivity at 300 °C was about 85 times two measured ones, which traps may lower. Models of films' anneals and transistors' drift that were built on like calculations have missed their tests against measurements.", "cell": {"atoms": "In50 Sb10 O100", "side_Å": 12.8, "film's_density_g/cm³": 6.74}, "site": "cell 3, site 70, an O that was chosen at random, apart from its cell's others", "charges": [{"charge": "+1", "start": {"hydrogen_is": "a hydroxyl", "hydrogen": [{"nearest_O_Å": 0.989, "next_O_Å": 1.9, "between_those_O_Å": 2.85, "nearest_O's_metals": "Sb at 2.08 Å (6 O), In at 2.33 Å (5 O)", "Bader_charge_e": 0.61}]}, "search": "17 relaxations at neighbouring places, 36 NEBs and 40 saddles", "hops": [{"hop": "the proton moves to another O", "saddles_on_the_way": 1, "H_moves_Å": [1.43], "film's_change": {"furthest_move": "O by 0.32 Å"}, "saddle": {"its_unstable_mode_moves_most": "H", "hydrogen": [{"nearest_O_Å": 1.176, "next_O_Å": 1.3, "between_those_O_Å": 2.45, "nearest_O's_metals": "Sb at 1.99 Å (6 O), In at 2.09 Å (5 O)", "Bader_charge_e": 0.63}], "atoms_within_3.5_Å_of_the_moving_H_xyz": "H 0.00 0.00 0.00; O 0.65 -0.98 -0.01; O -0.68 1.05 -0.35; In 0.40 -1.17 -2.08; O -1.90 -1.11 -1.62; Sb -2.60 0.65 -0.75; Sb 0.64 -2.32 1.46; In -0.18 2.60 1.19; O 0.06 -0.97 2.74; O 1.44 1.58 1.99; O -2.86 -0.52 0.77; O 2.29 -0.17 -2.12; In -1.91 -0.46 2.61; O -1.40 1.59 2.56; O -1.21 -2.92 1.08", "imaginary_wavenumber_cm⁻¹": 850}, "end": {"hydrogen_is": "a hydroxyl", "hydrogen": [{"nearest_O_Å": 0.983, "next_O_Å": 2.19, "between_those_O_Å": 3.14, "nearest_O's_metals": "Sb at 2.04 Å (6 O), In at 2.15 Å (5 O), In at 2.60 Å (6 O)", "Bader_charge_e": 0.63}]}, "end_over_the_start_eV": {"r²SCAN": 0.09, "HSE06": 0.2, "DD-PBE0": 0.2, "HISS": 0.31}, "barrier_eV": {"HSE06": 0.35, "DD-PBE0": 0.36, "HISS": 0.48, "HSE06, relaxed": 0.4}, "barrier's_range_across_methods": {"percent_of_their_mean": 52}, "zero-point_change_eV": -0.14, "rates": {"100 °C": {"prefactor_THz": 350.0, "log10_of_the_rate_per_second": {"r²SCAN": 10.7, "HSE06": 9.8, "DD-PBE0": 9.7, "HISS": 8.1, "HSE06, relaxed": 9.1}, "range_in_decades": 2.6, "H's_rate_over_D's": 3.9}, "250 °C": {"prefactor_THz": 100.0, "log10_of_the_rate_per_second": {"r²SCAN": 11.3, "HSE06": 10.6, "DD-PBE0": 10.6, "HISS": 9.4, "HSE06, relaxed": 10.2}, "range_in_decades": 1.9, "H's_rate_over_D's": 2.7}, "400 °C": {"prefactor_THz": 55.0, "log10_of_the_rate_per_second": {"r²SCAN": 11.6, "HSE06": 11.1, "DD-PBE0": 11.1, "HISS": 10.1, "HSE06, relaxed": 10.7}, "range_in_decades": 1.5, "H's_rate_over_D's": 2.2}}, "notes": ["At the end, relaxing in HSE06 led to another structure, with a move of 0.5 Å, so that has no value."]}, {"hop": "the proton moves to another O", "saddles_on_the_way": 1, "H_moves_Å": [2.42], "film's_change": {"furthest_move": "O by 0.95 Å", "move_over_0.5_Å": "5 O and 1 In", "bonds_broken": "5 In–O", "bonds_made": "7 In–O"}, "saddle": {"its_unstable_mode_moves_most": "H", "hydrogen": [{"nearest_O_Å": 0.962, "next_O_Å": 2.7, "between_those_O_Å": 3.07, "nearest_O's_metals": "Sb at 2.08 Å (6 O), In at 2.40 Å (6 O), In at 2.44 Å (6 O)", "Bader_charge_e": 0.57}], "atoms_within_3.5_Å_of_the_moving_H_xyz": "H 0.00 0.00 0.00; O -0.49 -0.28 -0.78; In 0.15 1.75 1.76; Sb -2.53 -0.64 -0.57; O -0.37 2.67 0.07; O 1.33 -2.52 0.17; In 0.50 -2.26 -1.69; O 1.61 0.47 2.41; O -1.34 0.58 2.61; In -0.69 0.72 -3.00; O 1.02 1.74 -2.45; O -2.50 -1.72 1.02; In 2.75 0.86 -1.42; O -3.02 1.24 -0.28; O -1.84 -2.40 -1.40; O 2.41 -1.26 -1.96", "imaginary_wavenumber_cm⁻¹": 323}, "end": {"hydrogen_is": "a hydroxyl", "hydrogen": [{"nearest_O_Å": 0.987, "next_O_Å": 1.71, "between_those_O_Å": 2.66, "nearest_O's_metals": "In at 2.04 Å (4 O), In at 2.31 Å (7 O), In at 2.59 Å (6 O)", "Bader_charge_e": 0.61}]}, "end_over_the_start_eV": {"r²SCAN": -0.45, "HSE06": -0.86, "DD-PBE0": -0.86, "HISS": -1.3, "HSE06, relaxed": -0.71}, "barrier_eV": {"HSE06": 0.14, "DD-PBE0": 0.14, "HSE06, relaxed": 0.28}, "barrier's_range_across_methods": {"eV": 0.61, "percent_of_their_mean": 383}, "zero-point_change_eV": 0.08, "rates": {"100 °C": {"prefactor_THz": 0.059, "log10_of_the_rate_per_second": {"r²SCAN": 5.1, "HSE06": 8.9, "DD-PBE0": 8.9, "HSE06, relaxed": 7.0}, "range_in_decades": 3.8, "H's_rate_over_D's": 1.5}, "250 °C": {"prefactor_THz": 0.088, "log10_of_the_rate_per_second": {"r²SCAN": 6.9, "HSE06": 9.6, "DD-PBE0": 9.6, "HSE06, relaxed": 8.2}, "range_in_decades": 2.7, "H's_rate_over_D's": 1.3}, "400 °C": {"prefactor_THz": 0.11, "log10_of_the_rate_per_second": {"r²SCAN": 7.9, "HSE06": 10.0, "DD-PBE0": 10.0, "HSE06, relaxed": 8.9}, "range_in_decades": 2.1, "H's_rate_over_D's": 1.3}}, "notes": ["No rate is given where the highest saddle counted, with its zero-point energy, is under 2kT, or where it would pass kT/h, as the theory then fails."]}, {"hop": "the proton moves to another O", "saddles_on_the_way": 1, "at_the_highest": "H turns on its O", "H_moves_Å": [2.11], "film's_change": {"furthest_move": "O by 0.71 Å", "move_over_0.5_Å": "1 O", "bonds_broken": "1 In–O"}, "saddle": {"its_unstable_mode_moves_most": "H", "hydrogen": [{"nearest_O_Å": 0.964, "next_O_Å": 2.33, "between_those_O_Å": 2.86, "nearest_O's_metals": "Sb at 2.04 Å (6 O), In at 2.21 Å (5 O)", "Bader_charge_e": 0.58}], "atoms_within_3.5_Å_of_the_moving_H_xyz": "H 0.00 0.00 0.00; O -0.77 0.25 0.52; O 0.80 1.69 -1.39; In 0.52 -2.21 -1.31; O 1.18 -2.26 0.64; In -0.07 1.70 2.03; Sb -2.65 -0.35 -0.02; In -0.74 1.00 -2.53; O -1.78 -2.06 -0.82; O 2.39 -1.14 -1.43; In 2.77 1.03 -0.88; O -0.34 -1.12 -2.87; O 1.54 0.64 2.73; O -2.63 0.15 -1.92", "imaginary_wavenumber_cm⁻¹": 567}, "end": {"hydrogen_is": "a hydroxyl", "hydrogen": [{"nearest_O_Å": 1.009, "next_O_Å": 1.55, "between_those_O_Å": 2.54, "nearest_O's_metals": "In at 2.12 Å (5 O), In at 2.24 Å (5 O), In at 2.54 Å (7 O)", "Bader_charge_e": 0.61}]}, "end_over_the_start_eV": {"r²SCAN": -0.02, "HSE06": 0.02, "DD-PBE0": 0.03, "HISS": 0.1, "HSE06, relaxed": 0.11}, "barrier_eV": {"HSE06": 0.54, "DD-PBE0": 0.54, "HISS": 0.53, "HSE06, relaxed": 0.66}, "barrier's_range_across_methods": {"eV": 0.13, "percent_of_their_mean": 24}, "zero-point_change_eV": -0.03, "rates": {"100 °C": {"prefactor_THz": 13.0, "log10_of_the_rate_per_second": {"r²SCAN": 6.0, "HSE06": 5.9, "DD-PBE0": 5.9, "HISS": 5.9, "HSE06, relaxed": 4.2}, "range_in_decades": 1.8, "H's_rate_over_D's": 1.5}, "250 °C": {"prefactor_THz": 12.0, "log10_of_the_rate_per_second": {"r²SCAN": 8.0, "HSE06": 7.9, "DD-PBE0": 7.9, "HISS": 7.9, "HSE06, relaxed": 6.7}, "range_in_decades": 1.3, "H's_rate_over_D's": 1.4}, "400 °C": {"prefactor_THz": 12.0, "log10_of_the_rate_per_second": {"r²SCAN": 9.1, "HSE06": 9.1, "DD-PBE0": 9.1, "HISS": 9.1, "HSE06, relaxed": 8.1}, "range_in_decades": 1.0, "H's_rate_over_D's": 1.4}}}]}, {"charge": "−1", "start": {"hydrogen_is": "H on metal", "hydrogen": [{"nearest_O_Å": 2.377, "its_metals": "In at 1.89 Å (5 O), In at 2.16 Å (6 O), In at 2.21 Å (5 O)", "Bader_charge_e": -0.48}]}, "search": "22 relaxations at neighbouring places, 14 NEBs and 21 saddles", "ionising": "It can give electrons to the conduction band, as it becomes a hydroxyl. In r²SCAN the lowest such way found has its top 0.92 eV over the start. That is only an upper bound, and has no rate, since the band lies well over its true edge at this k-point.", "hops": [{"hop": "H moves among the metals", "saddles_on_the_way": 1, "H_moves_Å": [4.3], "film's_change": {"furthest_move": "O by 1.07 Å", "move_over_0.5_Å": "1 O and 2 In", "bonds_broken": "3 In–O", "bonds_made": "3 In–O"}, "saddle": {"its_unstable_mode_moves_most": "H", "hydrogen": [{"nearest_O_Å": 2.287, "its_metals": "In at 1.88 Å (4 O), In at 1.96 Å (6 O), In at 2.33 Å (5 O)", "Bader_charge_e": -0.44}], "atoms_within_3.5_Å_of_the_moving_H_xyz": "H 0.00 0.00 0.00; In 1.65 0.89 0.11; In -1.05 -0.72 1.49; O -1.24 -1.90 -0.31; In -1.80 -0.20 -1.46; O 0.40 2.06 -1.16; O 0.95 0.76 2.10; O -2.70 0.32 0.43; O 1.16 -2.01 1.76; O -0.33 -0.15 -2.91; O 2.91 -0.86 0.00; In 0.22 -3.35 -0.32", "imaginary_wavenumber_cm⁻¹": 81}, "end": {"hydrogen_is": "H on metal", "hydrogen": [{"nearest_O_Å": 2.513, "its_metals": "In at 1.93 Å (5 O), In at 1.98 Å (5 O), In at 2.40 Å (5 O)", "Bader_charge_e": -0.48}]}, "end_over_the_start_eV": {"r²SCAN": -0.8, "HSE06": -0.69, "DD-PBE0": -0.69, "HISS": -0.62}, "barrier_eV": {"HSE06": 0.72, "DD-PBE0": 0.73, "HISS": 0.82, "HSE06, relaxed": 0.81}, "barrier's_range_across_methods": {"eV": 0.17, "percent_of_their_mean": 22}, "zero-point_change_eV": -0.03, "rates": {"100 °C": {"prefactor_THz": 16.0, "log10_of_the_rate_per_second": {"r²SCAN": 4.4, "HSE06": 3.4, "DD-PBE0": 3.4, "HISS": 2.2, "HSE06, relaxed": 2.3}, "range_in_decades": 2.2, "H's_rate_over_D's": 1.0}, "250 °C": {"prefactor_THz": 15.0, "log10_of_the_rate_per_second": {"r²SCAN": 6.9, "HSE06": 6.2, "DD-PBE0": 6.2, "HISS": 5.3, "HSE06, relaxed": 5.4}, "range_in_decades": 1.6, "H's_rate_over_D's": 1.0}, "400 °C": {"prefactor_THz": 14.0, "log10_of_the_rate_per_second": {"r²SCAN": 8.3, "HSE06": 7.7, "DD-PBE0": 7.7, "HISS": 7.1, "HSE06, relaxed": 7.1}, "range_in_decades": 1.2, "H's_rate_over_D's": 1.0}}, "notes": ["At the end, relaxing in HSE06 led to another structure, with a move of 0.8 Å, so that has no value."]}, {"hop": "from H on metal to a hydroxyl", "saddles_on_the_way": 1, "H_moves_Å": [2.04], "film's_change": {"furthest_move": "In by 0.91 Å", "move_over_0.5_Å": "3 In and 2 O", "bonds_broken": "6 In–O", "bonds_made": "6 In–O"}, "saddle": {"its_unstable_mode_moves_most": "H", "hydrogen": [{"nearest_O_Å": 1.473, "its_metals": "In at 1.90 Å (4 O), In at 2.00 Å (5 O), In at 2.39 Å (5 O)", "Bader_charge_e": -0.17}], "atoms_within_3.5_Å_of_the_moving_H_xyz": "H 0.00 0.00 0.00; O -0.96 -0.62 -0.93; In 1.24 -0.82 1.19; In -0.67 1.69 0.82; In 0.90 -0.73 -2.08; O -0.33 -2.31 1.34; O -1.88 0.46 2.00; O 2.21 -1.60 -0.62; In -2.40 -1.36 0.70; O 0.26 2.92 -0.63; O 1.02 1.63 2.32; O -2.61 1.50 -0.27; O -0.01 0.96 -2.96; In -2.36 0.39 -2.29; O 2.86 1.01 -1.63", "imaginary_wavenumber_cm⁻¹": 1105}, "end": {"hydrogen_is": "a hydroxyl", "hydrogen": [{"nearest_O_Å": 0.973, "next_O_Å": 2.43, "between_those_O_Å": 2.85, "nearest_O's_metals": "In at 2.22 Å (6 O), In at 2.22 Å (6 O)", "Bader_charge_e": 0.45}], "trapped_electrons": {"of_the_highest_filled_level": "In with 4 O has 17% (and gains 0.59 e), In with 5 O has 8% (and gains 0.36 e)", "closest_of_those_metals": "In–In at 2.96 Å, against 3.21 in the perfect film"}}, "end_over_the_start_eV": {"r²SCAN": -0.13, "HSE06": -0.22, "HISS": -0.02, "HSE06, relaxed": -0.13}, "barrier_eV": {"HSE06": 0.73, "DD-PBE0": 0.74, "HISS": 0.86, "HSE06, relaxed": 0.83}, "barrier's_range_across_methods": {"eV": 0.15, "percent_of_their_mean": 20}, "zero-point_change_eV": -0.06, "rates": {"100 °C": {"prefactor_THz": 100.0, "log10_of_the_rate_per_second": {"HSE06": 4.2, "DD-PBE0": 4.0, "HISS": 2.3, "HSE06, relaxed": 2.8}, "range_in_decades": 1.9, "H's_rate_over_D's": 2.6}, "250 °C": {"prefactor_THz": 51.0, "log10_of_the_rate_per_second": {"HSE06": 6.7, "DD-PBE0": 6.6, "HISS": 5.4, "HSE06, relaxed": 5.7}, "range_in_decades": 1.3, "H's_rate_over_D's": 1.8}, "400 °C": {"prefactor_THz": 40.0, "log10_of_the_rate_per_second": {"HSE06": 8.2, "DD-PBE0": 8.0, "HISS": 7.1, "HSE06, relaxed": 7.4}, "range_in_decades": 1.0, "H's_rate_over_D's": 1.6}}, "notes": ["At the saddle, in r²SCAN, the highest filled level lies over the conduction edge or within 0.3 eV of it, so in a larger cell the band may take its electrons.", "At the end, in r²SCAN and HSE06, the highest filled level lies over the conduction edge or within 0.3 eV of it, so in a larger cell the band may take its electrons."]}]}], "note_on_the_runs": "A run of rough relaxations has up to four, with the time of all and the steps of the longest.", "run_times": ["rough r²SCAN relaxations of a search, in our DFT code, 11 runs (161 atoms): 438 to 2,919 s each on 4 vCPUs (AMD EPYC, Intel Xeon).", "rough r²SCAN bands, with their saddles and descents, in our DFT code, 50 runs (161 atoms): 256 to 8,328 s each on 4 vCPUs (AMD EPYC, Intel Xeon).", "r²SCAN saddle search and single point, in our DFT code, 6 runs (161 atoms): 180 to 447 s each on 8 vCPUs (AMD EPYC, Intel Xeon).", "single points in HSE06, DD-PBE0, HISS, with the search for lower states, in our DFT code, 9 runs (161 atoms): 630 to 1,374 s each on 16 vCPUs (AMD EPYC, Intel Xeon).", "HSE06 saddle search and single point, in our DFT code, 5 runs (161 atoms): 763 to 2,365 s each on 16 vCPUs (AMD EPYC, Intel Xeon).", "r²SCAN relaxation and single point, in our DFT code, 5 runs (161 atoms): 209 to 366 s each on 8 vCPUs (AMD EPYC, Intel Xeon).", "HSE06 relaxation and single point, in our DFT code, 5 runs (161 atoms): 425 to 626 s each on 16 vCPUs (AMD EPYC, Intel Xeon).", "the whole cell's rough r²SCAN force constants, by finite differences, in our DFT code, 7 runs (161 atoms): 174 to 199 s each on one H100.", "single points in HSE06, DD-PBE0, HISS, with the search for lower states, in our DFT code (161 atoms): 1,584 s on 32 vCPUs (AMD EPYC)."]}